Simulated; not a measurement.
{"formula": "Rh6GaAl5", "space_group": "Cmmm", "property": "surface energy and work function", "of": {"face": "(0 2 1)", "terminations": ["half a plane of Rh, with Ga at 0.36 Å beneath it as cut", "half a plane of Rh, with Al at 0.36 Å, Rh at 0.73 Å, Al at 1.09 Å, Rh at 1.44 Å, Al at 1.81 Å, Rh at 2.17 Å, Al at 2.52 Å, Rh at 2.89 Å and Al at 3.25 Å beneath it as cut"]}, "method": {"name": "r²SCAN on a slab", "program": "dft", "known_error": "In our r²SCAN tests, work functions were 0.2 eV too low on average and up to 0.7 (37 faces of 16 crystals), and five elements' mean surface energies within 21% of measurement; compounds' are untested."}, "notes": ["The surface stress is rough: in our test on one face of a metal, it went from 0.8 to 1.9 N/m with the mesh and the thickness.", "The cut leaves half of one plane on each side, and a face that ends in a whole plane can have very different values.", "The cut breaks 28.6 Rh–Al (2.57 to 2.59 Å), 19.1 Rh–Rh (2.97 to 2.99 Å), 10.9 Al–Al (2.98 Å), 9.5 Rh–Ga (2.58 to 2.59 Å) and 8.2 Ga–Al (2.98 to 2.99 Å) bonds per nm², for the two new faces together.", "The slab's two sides differ, so its energy and stress are their means, and any pair of numbers is in the order of the terminations.", "The slab is bare and stoichiometric. A learned potential (PET-OMat) chose its cut and starting positions, from which r²SCAN relaxed it, with its middle held. A reconstruction may have been missed, and no other thickness was tried."], "values": {"mean_surface_energy_J_per_m2": 2.24, "work_function_eV": [4.62, 4.57], "mean_tensile_surface_stress_averaged_over_directions_N_per_m": 2.3, "outer_atoms_move_out_from_slab_middle_A": [{"Rh": -0.23}, {"Rh": -0.22}]}, "structure": {"cell": {"a": 4.219, "b": 12.656, "c": 5.957}, "sites": [["Rh", "4k", 0, 0, 0.2506], ["Rh", "8n", 0, 0.3331, 0.2504], ["Ga", "2b", 0.5, 0, 0], ["Al", "2c", 0.5, 0, 0.5], ["Al", "4i", 0, 0.1676, 0], ["Al", "4j", 0, 0.1669, 0.5]], "relaxed_in": "r²SCAN", "starting_structure": "a calculated one from the Alexandria database", "slab": {"atoms": 72, "thickness_A": 13.0, "surface_cell": {"a": 8.44, "b": 8.94, "gamma": 103.6}}}, "ground_state": {"method": "r²SCAN", "program": "dft", "energy_above_hull_meV_per_atom": 1, "magnetic_order": "none"}, "notes_on_the_results": {"notes": ["Another cut of this face gives 2.25 J/m², as the mean of its two sides.", "Another cut of this face gives 2.23 J/m²."]}, "run_times": {"this_property": ["The learned potential PET-OMat, first guess at the structure, which DFT may not use (12 atoms): 11 s on 4 vCPUs (AMD EPYC).", "The learned potential PET-OMat, screening and relaxations of candidate slabs, 3 runs (at most 112 atoms): from 51 s (1 face) to 2.7 min (14 faces) on 16 vCPUs, summing to 4.7 min.", "r²SCAN relaxation in a fixed cell, 5 runs (cell with vacuum): from 38 s (24 atoms, 63 k-points, 4 steps) to 3.8 min (72 atoms, 25 k-points, 5 steps) on 16 vCPUs, summing to 9.6 min.", "r²SCAN single point, 9 runs: from 30 s (12 atoms, 1,430 k-points) to 12 min (72 atoms, 49 k-points, cell with vacuum) on 16 vCPUs, summing to 22 min.", "Together these used 9.7 vCPU-hours.", "These runs were for 5 cuts of its faces together."]}}